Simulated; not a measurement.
{"formula": "Rb2MoS4", "space_group": "Pnma", "property": "lattice thermal conductivity", "of": {"temperature_K": 600}, "method": {"name": "the phonons' Boltzmann equation with three-phonon, four-phonon and isotope scattering, and wave-like tunnelling between branches, on forces from r²SCAN+rVV10", "program": "The DFT code, phono3py 4.13 and FourPhonon 1.3, with our own scripts for the force constants", "known_error": "In our tests near 300 K, some in PBEsol, crystals that were too anharmonic for this method or had imaginary modes came out at 0.3 to 4 times the measured value."}, "notes": ["An element's sites are numbered in the order in which the structure lists them.", "Wavevectors q are in the reciprocal axes of the conventional cell.", "The remaining notes are on the crystal's structure and ground state.", "The gap in r²SCAN+rVV10 is typically 20 to 30% too narrow, by our tests."], "caution": "Some of these results are doubtful; see the notes after them.", "structure": {"cell": {"a": 9.619, "b": 6.964, "c": 12.34}, "sites": [["Rb", "4c", 0.0413, 0.25, 0.1654], ["Rb", "4c", 0.3404, 0.25, 0.8909], ["Mo", "4c", 0.2513, 0.25, 0.5733], ["S", "4c", 0.2128, 0.25, 0.3988], ["S", "4c", 0.4757, 0.25, 0.6084], ["S", "8d", 0.1544, 0.5032, 0.6446]], "relaxed_in": "r²SCAN+rVV10", "starting_structure": "a measured one from the Crystallography Open Database"}, "values": {"conductivity_W_per_m_K": null}, "ground_state": {"method": "r²SCAN+rVV10", "program": "dft", "energy_above_hull_meV_per_atom": 0, "magnetic_order": "none"}, "notes_on_the_results": {"notes": ["The conductivity isn't settled, since at 600 K the calculated widths of its phonons are on average 17.0% of their frequencies, counting none as over 100%, and we trust this perturbation theory only up to 8%. Without four-phonon scattering, whose calculated rates are unsure once they are so high, the mean width would be 5.4%. The fitted force constants give no imaginary phonon.", "The solution itself came to 0.30 W/(m K), as a mean over directions. That and the figures below may be far off, and count as no values. In our tests, crystals that were too anharmonic mostly came out at 0.4 to 0.9 times their measured conductivities, but CuI at 4 times. The force constants were fitted to the forces in 50 randomly displaced supercells, with Born charges found by perturbation theory with r²SCAN.", "By direction, the solution came to 0.30 W/(m K) along a, 0.34 along b and 0.26 along c.", "The heat capacity is 1.37 MJ/(m³ K). In displacements as large as classical thermal motion's, the cubic forces are 26% of the harmonic ones. The strongest bonds set that figure, which says little of a loosely held atom. Over all the modes, most of which carry little heat, the phonons' widths are on average 17.0% of their frequencies, and would be 5.4% without four-phonon scattering. Four-phonon collisions make 32% of the scattering of those that carry the heat.", "Half of the heat is carried by phonons below 27 cm⁻¹, and nine tenths below 56, in a spectrum that reaches 512 and whose widest gap runs from 202 to 462. Half is carried by free paths of over 3.5 nm, in modes that hold 0.68% of the heat capacity. Half is carried by phonons that are faster than 1.7 km/s, and half by those that live longer than 1.8 ps. These medians follow whichever modes still carry the heat, so more scattering can raise them.", "By frequency, in steps of 10 cm⁻¹ from zero, the shares of the heat are 8, 25, 27, 19, 9, 3, 3, 1 and 1%, with 4% above 90. By branch, counted from the lowest at each wavevector, the first 6 carry 25, 24, 21, 3, 3 and 3%, and the other 78 together 20%.", "These are the 8 modes with the largest shares of the heat on this mesh of 225 wavevectors, each with its number of equivalent wavevectors, its frequency, speed and lifetime, and their joint share: branch 3 at q = (1/5, 0, 1/5), ×4, 28 cm⁻¹, 2.9 km/s, 2.8 ps, 2.9%; branch 3 at q = (0, 0, 1/5), ×2, 18 cm⁻¹, 3.2 km/s, 4.5 ps, 2.6%; branch 3 at q = (1/5, 1/9, 0), ×4, 27 cm⁻¹, 3.0 km/s, 2.4 ps, 2.6%; branch 3 at q = (1/5, 0, 0), ×2, 22 cm⁻¹, 3.1 km/s, 3.0 ps, 2.4%; branch 2 at q = (0, 0, 1/5), ×2, 10 cm⁻¹, 1.7 km/s, 14 ps, 2.4%; branch 2 at q = (1/5, 1/9, 1/5), ×8, 20 cm⁻¹, 1.9 km/s, 3.0 ps, 2.4%; branch 2 at q = (1/5, 0, 0), ×2, 13 cm⁻¹, 1.9 km/s, 8.3 ps, 2.4%; branch 1 at q = (1/5, 0, 0), ×2, 12 cm⁻¹, 1.7 km/s, 10.0 ps, 2.3%. The modes nearest Γ also stand for the longer waves that the mesh misses, so their shares, and those of the lowest frequencies, depend on the mesh. The four-phonon rates are sampled at random, so the lifetime and share of a mode that is scattered mostly that way can be far off.", "It would be 33% higher without four-phonon scattering, the same with one isotope of each element, and the same by relaxation times. Tunnelling between modes gives 59% of it, or 0.18 W/(m K), which is left out of the shares of the heat above. Our own correction for the longest sound waves, which phono3py's mesh samples poorly, gives 7% of the conductivity. In grains of 100 nm, whose walls scatter every phonon, it is 0.29 W/(m K), or 97% as much. That includes 0.18 W/(m K) of tunnelling, which was calculated again with the walls' scattering added to the modes' widths. Of the heat in those grains, tunnelling aside, half is carried below 28 cm⁻¹ and nine tenths below 59, and the lowest three branches carry 68%. With tunnelling, the conductivity within such a grain is 0.29 W/(m K) along a, 0.33 along b and 0.26 along c. Tunnelling isn't calculated again for the mean values without four-phonon scattering and with one isotope of each element, but is held at 0.18 W/(m K).", "By the fitted force constants, the lowest optical mode at Γ is 27 cm⁻¹, with 47% of its kinetic energy on Rb (37% on Rb2 and 11% on Rb1), 38% on S (27% on S3) and 15% on Mo; and the lowest mode of the waves that double the cell, at q = (0, 0, 1/2), is 18 cm⁻¹, moving the atoms mostly along b, with 39% of its kinetic energy on Rb (21% on Rb1 and 18% on Rb2), 35% on S (20% on S3) and 26% on Mo. Under 40 cm⁻¹ the fit can be off by tens of cm⁻¹, and can hide a weak instability. A mode can be low because its atoms are heavy, so these shares needn't show which atom is held most loosely.", "At 600 K its phonons are strongly damped. Heat then also shifts their frequencies, which is left out, and can change the value by a third or more.", "A separate calculation of its harmonic spectrum, by frozen waves, found no imaginary mode at its own wavevectors."]}, "run_times": {"this_property": ["Drawing of randomly displaced supercells: 2 s on 4 vCPUs (AMD EPYC).", "r²SCAN+rVV10 single point, 54 runs: from 12 s (112 atoms, 1 k-point) to 74 s (140 atoms, 2×2×2 k-mesh) on 16 vCPUs, summing to 21 min.", "r²SCAN DFPT permittivity and Born charges with their ground state (28 atoms, 24 k-points, further k-points of its own for the field's response): 2.2 min on 4 vCPUs (AMD EPYC 9R45).", "phono3py and FourPhonon, phonon Boltzmann transport with three-phonon scattering and randomly sampled four-phonon processes, after a fit of force constants to given forces (28 atoms, 225 three-phonon q-points): 5.8 min on 16 vCPUs (AMD EPYC).", "Together these used 7.4 vCPU-hours."]}}